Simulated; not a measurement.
{"material": "amorphous Al₇₈P₂₂ oxide", "family": "silicate glasses and oxynitrides", "design": {"base": "Al", "second": "P", "second_percent": 22, "third": null, "third_percent": 0, "fourth": null, "fourth_percent": 0, "nitrogen": 0}, "nominal_atomic_percent": {"Al": 28.68, "O": 63.24, "P": 8.09}, "method": "The learned potential PET-MAD-S 1.6 cooled 6 melts of about 99 atoms (starting temperature 3300 to 4200 K) at 73 to 93 K/ps, with its pressure corrected to DFT's, to 45% of their starting temperature, and then to 300 K in a few ps. r²SCAN+rVV10 then relaxed each glass's atoms and volume at 0 K. Springs kept the hot anions from pairing. So fast a quench leaves more disorder than a real glass has, and the composition may really crystallise or unmix. VASP then calculated the cells in r²SCAN+rVV10 at one k-point, without spin. A cell counts as relaxed if no force is over 0.15 eV/Å. A learned potential proposes how the ions follow a strain or a field, and directions in which it slides are pinned. That can leave one cell's modulus a fifth too high. The moduli are Voigt's averages, an upper bound. Neighbours are counted within 1.32 times the cation's usual distance to its three nearest anions, and their means are over the cations. The mean bond length averages each kind of bond's median. The formation energy is from the elements' crystals and molecules, whose runs had their own cutoff and k-meshes, with no correction. The electrons' responses are plain r²SCAN's. The spectrum is of independent electrons on a finer mesh, with the empty bands raised by HSE06's shift. Tauc's line is fitted where α is 30,000 to 200,000 per cm, and no gap is given where it ends well below the cells' lowest transitions. The index is at 633 nm, from ε∞ in a finite field, with that spectrum's dispersion.", "check_against_measurements": {"summary": "Against measurements on dense films and bulk glasses of oxides and oxynitrides, this method's mean error, and its root-mean-square error in a change, were: density 1% low and 5% (45 cases); Young's modulus 18% low and 21% (29 cases); index 1% high and 3% (34 cases); dielectric constant κ 3% low and 37% (76 cases); Tauc gap 13% low and 23% (31 cases, and 1 with no value). Over amorphous materials of all sorts, they were 1% high and 2% for 50 bond lengths, and 1% high and 13% for 53 coordination numbers. No formation energy or thermal conductivity was compared.", "properties": {"density": {"bar": "met", "least_change_taken_as_resolved": "12%"}, "Young's modulus": {"bar": "missed, with an error in a change of 21% (23% among films), against a bar of 11% and 64% for predicting no change", "least_change_taken_as_resolved": "26%"}, "refractive index": {"bar": "missed, with an error in a change of 4.1% among films, against a bar of 3.5% and 19% for predicting no change", "least_change_taken_as_resolved": "7%"}, "dielectric constant κ": {"bar": "missed, with an error in a change of 37% (45% among films), against a bar of 15% and 90% for predicting no change", "least_change_taken_as_resolved": "45%"}, "Tauc gap": {"bar": "missed, with an error in a change of 23%, against a bar of 9% and 39% for predicting no change", "least_change_taken_as_resolved": "26%"}, "mean bond length": {"bar": "missed, with an error in a change of 2.7% among films, against a bar of 2% and 22% for predicting no change", "least_change_taken_as_resolved": "4%"}, "mean coordination number": {"bar": "missed, with an error in a change of 13% (15% among films), against a bar of 10% and 69% for predicting no change", "least_change_taken_as_resolved": "17%"}}}, "density_g_per_cm3": {"mean": 2.892, "standard_error": 0.027, "cells": 6}, "youngs_modulus_gpa": {"mean": 113.469, "standard_error": 6.163, "cells": 6}, "refractive_index": {"mean": 1.605, "standard_error": 0.005, "cells": 4}, "static_dielectric_constant": {"mean": 6.586, "standard_error": 0.064, "cells": 4}, "tauc_gap_ev": {"mean": 6.248, "standard_error": 0.086, "cells": 4}, "mean_coordination": {"mean": 4.367, "standard_error": 0.027, "cells": 6}, "mean_bond_length_angstrom": {"mean": 1.744, "standard_error": 0.002, "cells": 6}, "formation_energy_ev_per_atom": {"mean": -3.012, "standard_error": 0.006, "cells": 6}, "reuss_lower_bound_on_youngs_modulus_gpa": 103.597, "neighbours": {"Al": {"O": {"number": 4.471, "median_distance_angstrom": 1.798}}, "O": {"Al": {"number": 2.027, "median_distance_angstrom": 1.798}, "P": {"number": 0.512, "median_distance_angstrom": 1.53}}, "P": {"O": {"number": 4.0, "median_distance_angstrom": 1.53}}}, "spectrum": {"note": "Near and below the gap it includes the defect states that so fast a quench leaves.", "photon_energy_ev": [5.2, 5.7, 6.2, 6.7, 7.2, 7.7, 8.2, 8.7, 9.2], "epsilon_2": [0.002, 0.008, 0.024, 0.066, 0.157, 0.28, 0.445, 0.662, 0.9]}, "notes_on_the_results": {"remarks": ["HSE06's highest filled and lowest empty levels at Γ, which may be a defect's, lie 5.71, 6.12, 5.15, 5.45 eV apart in the cells. It puts the six levels on each side of the gap 1.15 eV further apart, on average, than r²SCAN does.", "Tauc's line is fitted to the cells' mean r²SCAN spectrum of independent electrons, raised by that much, where α is 30,000 to 200,000 cm⁻¹. α first reaches 10,000 cm⁻¹ at 6.55 eV and 100,000 cm⁻¹ at 8.25 eV.", "The cells' own indices are 1.608, 1.606, 1.615, 1.591, and those cells' mean density is 2.906 g/cm³."]}, "run_times": ["melt and quench on the learned potential PET-MAD-S 1.6 (with VASP's single points, to correct its pressure), 6 runs (98 to 103 atoms): 4,398 to 6,075 s each on 4 vCPUs (AMD EPYC, Intel Xeon).", "r²SCAN+rVV10 relaxation in VASP, 6 runs (98 to 103 atoms): 213 to 410 s each on 16 vCPUs (AMD EPYC, Intel Xeon).", "r²SCAN response to a field in VASP, 4 runs (98 atoms): 387 to 939 s each on 16 vCPUs (AMD EPYC, Intel Xeon).", "r²SCAN+rVV10 force constants in VASP, 4 runs (98 atoms): 372 to 569 s each on 16 vCPUs (AMD EPYC).", "r²SCAN+rVV10 elastic constants in VASP, 6 runs (98 to 103 atoms): 604 to 1,687 s each on 16 vCPUs (AMD EPYC, Intel Xeon).", "HSE06 levels in VASP, 4 runs (98 atoms): 120 to 176 s each on 16 vCPUs (AMD EPYC, Intel Xeon).", "r²SCAN optical spectrum in VASP, 4 runs (98 atoms): 481 to 1,024 s each on 16 vCPUs (AMD EPYC)."]}